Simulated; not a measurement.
{"formula": "Ti6O2N", "space_group": "P-31m", "property": "plasma frequency and Fermi velocity", "method": {"name": "r²SCAN", "program": "The DFT code and BoltzTraP2 26.3.1", "known_error": "In our tests on 28 metals, its plasma frequencies missed the measured ones by 13% in the median and were mostly too high, most of all in the magnets Fe and FeSn, at 1.7 and 2.6 times the measured."}, "notes": ["BoltzTraP2 interpolated the bands from 1586 irreducible k-points. The sums over the Fermi surface are at 300 K, without spin–orbit coupling. The plasma frequency is Drude's, unscreened. All electrons are taken to have one mean free path λ, which isn't calculated. Correlations that make electrons heavier are left out."], "caution": "The crystal's structure or ground state is in some doubt; see the notes after the results.", "values": {"plasma_frequency_eV": 2.7, "rms_fermi_velocity_1e5_m_per_s": 2.23, "resistivity_times_mean_free_path_1e-16_ohm_m2": 15.9, "lowest_plasma_frequency_eV": 2.66, "highest_plasma_frequency_eV": 2.78, "resistivity_times_mean_free_path_along_best_axis_1e-16_ohm_m2": 14.8, "resistivity_times_mean_free_path_along_worst_axis_1e-16_ohm_m2": 16.5}, "structure": {"cell": {"a": 5.139, "c": 4.765}, "sites": [["Ti", "6k", 0.3312, 0, 0.2562], ["O", "2c", "1/3", "2/3", 0], ["N", "1b", 0, 0, 0.5]], "relaxed_in": "r²SCAN", "starting_structure": "a calculated one, made by putting other elements into a structure from the Materials Project or the Crystallography Open Database and relaxing it with the learned potential PET-OMat"}, "ground_state": {"method": "r²SCAN", "program": "dft", "energy_above_hull_meV_per_atom": 23, "magnetic_order": "none"}, "notes_on_the_results": {"notes": ["The plasma frequency is 2.66 eV in the ab plane and 2.78 along c, with a root mean square of 2.70.", "The resistivity times λ is 16.5 × 10⁻¹⁶ Ω m² in the ab plane and 14.8 along c, with a harmonic mean of 15.9.", "The remaining notes are on the crystal's structure and ground state.", "Another structure of this formula, one from Alexandria in space group Pnnm, lies 12 meV per atom below the crystal."]}, "run_times": {"this_property": ["r²SCAN single point with band energies (9 atoms, 8×8×8 k-mesh, bands at 95 k-points): 14 s on 4 vCPUs (AMD EPYC).", "r²SCAN single point with band energies, 6 runs (9 atoms, 8×8×8 k-mesh): from 6 s (bands at 252 k-points) to 22 s (bands at 1,586 k-points) on 16 vCPUs, summing to 69 s.", "BoltzTraP2, band interpolation and Boltzmann transport, 4 runs (9 atoms, 6 bands): from 3 s (95 irreducible k-points) to 15 s (1,586 irreducible k-points) on 4 vCPUs (Intel Xeon), summing to 25 s.", "Together these used 21 vCPU-minutes."]}}